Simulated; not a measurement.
{"formula": "Ag3TaSe3S", "space_group": "R3m", "property": "large polarons", "method": {"name": "r²SCAN+rVV10, by Fröhlich's model and Feynman's solution of it, from the band masses, the Born charges and the vibrations at Γ, with the response to a field in r²SCAN", "program": "dft", "known_error": "In our tests on six simple semiconductors and halides, the electrons' coupling lay within 20% of the value that follows from measurements in five (listed by Devreese, arXiv:cond-mat/0004497) and was half of it in CuCl (whose measured phonon we took from memory), and holes, edges of d or f bands and compounds of Pb, Bi or Po weren't tested."}, "notes": ["Spin–orbit coupling is left out. Where an edge is made of the levels of Ta or Se, other than s levels, it can change that carrier's mass severalfold, and the other values change with the mass.", "Masses are in electron masses, at the polar phonons' energy from each band edge, and α is the Fröhlich coupling. The model leaves out short-range forces, which can trap a carrier whatever its α.", "Here k is in the reciprocal vectors of the cell that is given.", "The remaining notes are on the crystal's structure and ground state.", "r²SCAN+rVV10 puts Cu's and Ag's filled d levels too high, so such a compound's gap is typically 0.6 to 1.1 eV too narrow, and can close."], "structure": {"cell": {"a": 8.52, "c": 10.894}, "sites": [["Ag", "9b", 0.1667, 0.8333, 0], ["Ta", "3a", 0, 0, 0.1669], ["Se", "9b", 0.1588, 0.8412, 0.2408], ["S", "3a", 0, 0, 0.9541]], "relaxed_in": "r²SCAN+rVV10", "starting_structure": "a guess, made by putting other elements into another crystal's structure, and relaxing or resizing it with learned potentials"}, "values": {"electron_frohlich_coupling": 0.231, "electron_polaron_binding_meV": 6.1, "electron_polaron_mass_m_e": 0.59, "hole_frohlich_coupling": 0.255, "hole_polaron_binding_meV": 6.8, "hole_polaron_mass_m_e": 0.72, "mean_longitudinal_polar_phonon_meV": 26}, "ground_state": {"method": "r²SCAN+rVV10", "program": "dft", "energy_above_hull_meV_per_atom": 37, "magnetic_order": "none"}, "notes_on_the_results": {"notes": ["ε∞ is 5.05 and ε₀ is 5.40, and 1/ε∞ − 1/ε₀, as a mean over directions, is 0.0131. The longitudinal polar modes that screen most lie between 13 and 48 meV. One mean stands for them only roughly.", "Electrons, at Γ: the conductivity mass is 0.57, and α uses ⟨√m⟩² = 0.57. Summed over the polar modes, α is 0.23, and with a mean phonon of 26 meV the length √(ħ/2mω) is 15.9 Å. The polaron is bound by 6.1 meV, and its mass is 0.59. Another valley at the zone-boundary point k = (0.5, 0, 0.5), 0.06 eV further from the gap, is left out.", "Holes, at the zone-boundary point k = (0, 0, 1.5): the conductivity mass is 0.69, and α uses ⟨√m⟩² = 0.69. Summed over the polar modes, α is 0.25, and with a mean phonon of 27 meV the length √(ħ/2mω) is 14.4 Å. The polaron is bound by 6.8 meV, and its mass is 0.72."]}, "run_times": {"this_property": ["r²SCAN+rVV10 finite-difference Γ-point phonons with their ground state (8 atoms, 80 k-points): 51 s on 16 vCPUs (AMD EPYC).", "r²SCAN DFPT permittivity and Born charges with their ground state (8 atoms, 80 k-points, further k-points of its own for the field's response): 20 s on 16 vCPUs (AMD EPYC).", "r²SCAN+rVV10 single point with band energies, 5 runs (8 atoms, 54 k-points): from 12 s (bands at 6 k-points) to 14 s (bands at 56 k-points) on 4 vCPUs (AMD EPYC), summing to 64 s.", "Together these used 23 vCPU-minutes."]}}